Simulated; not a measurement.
{"material": "amorphous Si₀.₉Al₀.₁O₁.₄₂N₀.₃₅ on 4H-SiC", "family": "amorphous insulators on GaN and silicon carbide", "design": {"channel": "4H-SiC", "host": "Si", "guest": "Al", "share": 0.1, "nitrogen": 0.2}, "what": "one cell of amorphous Si₀.₉Al₀.₁O₁.₄₂N₀.₃₅", "formula": "Al4N16O60Si39", "method": "Quenched from the melt with the learned potential PET-MAD, which also gave the vibrations, and relaxed with its cell in r²SCAN (our DFT code). The gap with vibrations is from one snapshot, so its difference from the gap at rest is noisy. A gap is at Γ. It passes over one filled level for every 20 anions, and up to as many empty ones that are spread over fewer than ten atoms. The optical permittivity is from r²SCAN in VASP.", "check_against_measurements": {"summary": "Barriers for holes were compared with 18 photoemission values from three groups, mostly of simple oxides on GaN. A change of insulator within one group's values was 0.63 eV off, against 1.03 eV for predicting no change, but among the metal oxides alone it was hardly better than predicting no change. Barriers for electrons failed the same check (1.6 eV off, no better than no change), and oxynitrides, the interface's own dipole and the other properties are unchecked.", "properties": {"barrier for holes": {"bar": "missed, with an error in a change of 0.63 eV, where 0.5 was allowed and predicting no change gives 1.03", "least_change_taken_as_resolved": "0.65 eV"}}, "failed": {"barrier for electrons": "an error in a change of 1.63 eV, against a bar of 0.50 and 1.60 for predicting no change"}}, "known_limit": "Against 12 measured cases on GaN and SiC, ten of this method's conduction edges were within about 0.8 eV, as often high as low. MgO's was about 3 eV too low, and that of an oxide of Al and Ti 1.5 eV too high. So a change in the barrier for electrons between insulators was no better than predicting none.", "caveats": ["By our own rule, a cell is partly crystallised if its cations' strongest Bragg peak is over half a perfect crystal's. Glassy ones have 0.15 to 0.4 of it, and some lie between.", "The hybrid's gaps of these glasses can miss those of real films by about 2 eV either way. Silica's is 9.9 eV against a measured 8.9 (Afanas'ev and Stesmans, 2000), and MgO's barriers on GaN are 2.3 eV for holes and 0.1 for electrons, against a measured 1.2 and 2.8 (Supardan and colleagues, 2019)."], "quench_ps": 13.8, "partly_crystallised": false, "density_g_cm3": 2.356, "optical_permittivity_zz": 2.444, "gap_ev": {"r2scan": 5.089, "hse06": 6.086, "dielectric_dependent_pbe0": 8.372, "dielectric_dependent_pbe0_with_vibrations": 8.049}, "cations": {"Al": {"anions_around": 4.0, "median_bond_angstrom": 1.784}, "Si": {"anions_around": 4.026, "median_bond_angstrom": 1.635}}, "largest_force_left_ev_angstrom": 0.049, "structure_from_learned_potential": {"lattice_angstrom": [[11.892, 0.0, 0.0], [0.0, 11.892, 0.0], [0.0, 0.0, 11.892]], "sites_fractional": [["O", 0.0338, 0.6375, 0.0874], ["O", 0.8998, 0.781, 0.2031], ["O", 0.0015, 0.3788, 0.159], ["O", 0.6073, 0.4203, 0.8988], ["Si", 0.8184, 0.8275, 0.0922], ["O", 0.5005, 0.2678, 0.5119], ["Si", 0.5263, 0.3548, 0.4096], ["O", 0.8117, 0.2062, 0.405], ["Al", 0.7331, 0.4298, 0.9725], ["N", 0.6002, 0.07, 0.6033], ["O", 0.9461, 0.565, 0.279], ["O", 0.4339, 0.2236, 0.1594], ["Si", 0.4047, 0.709, 0.9687], ["N", 0.7421, 0.9642, 0.8153], ["Si", 0.6572, 0.6785, 0.0116], ["O", 0.5227, 0.0421, 0.8025], ["Si", 0.3838, 0.5693, 0.7727], ["Si", 0.8059, 0.621, 0.655], ["Si", 0.4, 0.9367, 0.0689], ["Si", 0.9845, 0.0247, 0.3057], ["Si", 0.5742, 0.0068, 0.4721], ["O", 0.804, 0.4051, 0.2606], ["Si", 0.9392, 0.2381, 0.4336], ["Si", 0.1232, 0.3378, 0.1015], ["O", 0.7988, 0.9535, 0.0483], ["Si", 0.3229, 0.9643, 0.5067], ["Si", 0.1632, 0.1517, 0.9467], ["O", 0.0706, 0.0136, 0.1999], ["Al", 0.2973, 0.4914, 0.0028], ["O", 0.153, 0.1698, 0.6037], ["O", 0.6483, 0.0986, 0.9716], ["Si", 0.5229, 0.1079, 0.9203], ["O", 0.6305, 0.3144, 0.3357], ["N", 0.1894, 0.1418, 0.8141], ["O", 0.2057, 0.315, 0.2083], ["O", 0.3744, 0.1795, 0.6684], ["Si", 0.7152, 0.8208, 0.7907], ["Si", 0.1195, 0.6196, 0.7913], ["N", 0.4344, 0.0516, 0.4787], ["O", 0.4382, 0.6742, 0.8394], ["O", 0.5228, 0.9078, 0.1215], ["O", 0.0862, 0.7837, 0.5133], ["Si", 0.0379, 0.7475, 0.9992], ["Si", 0.7671, 0.037, 0.9409], ["N", 0.6961, 0.7608, 0.1282], ["O", 0.4574, 0.5452, 0.6624], ["O", 0.0551, 0.2402, 0.0119], ["N", 0.9858, 0.3726, 0.393], ["O", 0.2603, 0.2265, 0.4024], ["O", 0.6697, 0.7569, 0.9009], ["O", 0.589, 0.8728, 0.4522], ["Si", 0.2762, 0.3357, 0.3261], ["Si", 0.4832, 0.3832, 0.9345], ["O", 0.0081, 0.3175, 0.7544], ["O", 0.8512, 0.0281, 0.2777], ["O", 0.781, 0.3264, 0.0685], ["O", 0.7262, 0.1854, 0.2036], ["O", 0.9035, 0.7786, 0.9906], ["N", 0.2974, 0.9236, 0.1744], ["O", 0.1665, 0.4379, 0.0247], ["Si", 0.5509, 0.7793, 0.1587], ["Si", 0.3238, 0.8341, 0.2927], ["O", 0.249, 0.5913, 0.7591], ["N", 0.4166, 0.377, 0.3112], ["Si", 0.49, 0.7839, 0.4199], ["O", 0.869, 0.3876, 0.8984], ["Al", 0.1612, 0.1304, 0.445], ["O", 0.0503, 0.5116, 0.8358], ["O", 0.2103, 0.4412, 0.3844], ["N", 0.4628, 0.7655, 0.2761], ["O", 0.9495, 0.2365, 0.5695], ["O", 0.1892, 0.7931, 0.3118], ["O", 0.1005, 0.7168, 0.8852], ["N", 0.5186, 0.6822, 0.0532], ["O", 0.6787, 0.5882, 0.6198], ["O", 0.8032, 0.7316, 0.7358], ["Si", 0.5539, 0.5686, 0.5662], ["Si", 0.0229, 0.6719, 0.5526], ["Si", 0.0971, 0.4415, 0.4581], ["Si", 0.1608, 0.9513, 0.1203], ["N", 0.469, 0.2421, 0.9273], ["O", 0.253, 0.2295, 0.0199], ["Si", 0.6226, 0.9927, 0.7234], ["Si", 0.961, 0.6636, 0.1947], ["O", 0.7374, 0.5708, 0.0066], ["Si", 0.4672, 0.3576, 0.1759], ["O", 0.5576, 0.4682, 0.4778], ["Si", 0.2547, 0.1131, 0.6972], ["O", 0.2847, 0.9884, 0.6411], ["N", 0.4143, 0.0601, 0.0046], ["O", 0.6481, 0.0603, 0.372], ["Si", 0.1218, 0.8661, 0.4117], ["Si", 0.9469, 0.4344, 0.7946], ["O", 0.0711, 0.5719, 0.4765], ["Si", 0.9353, 0.424, 0.2699], ["O", 0.1653, 0.0326, 0.0119], ["N", 0.4157, 0.4197, 0.0589], ["O", 0.3835, 0.4577, 0.8584], ["O", 0.1176, 0.383, 0.5797], ["O", 0.0574, 0.6627, 0.6818], ["O", 0.8861, 0.6596, 0.5498], ["O", 0.3724, 0.8409, 0.9741], ["Si", 0.0605, 0.2731, 0.6371], ["O", 0.999, 0.9052, 0.3692], ["O", 0.2972, 0.6352, 0.0043], ["O", 0.8622, 0.1332, 0.9364], ["Si", 0.3842, 0.1953, 0.0365], ["N", 0.3609, 0.8426, 0.4387], ["Si", 0.7555, 0.1181, 0.3165], ["Al", 0.8953, 0.2628, 0.9919], ["O", 0.8646, 0.5091, 0.7141], ["O", 0.6159, 0.8553, 0.6994], ["O", 0.6003, 0.3832, 0.1474], ["Si", 0.7056, 0.3212, 0.2113], ["O", 0.5149, 0.6763, 0.4954], ["N", 0.1973, 0.9838, 0.4408], ["N", 0.0242, 0.1399, 0.3788], ["O", 0.1063, 0.8372, 0.0708], ["Si", 0.4724, 0.1523, 0.5766]]}, "structure_after_r2scan": {"lattice_angstrom": [[11.651, 0.133, 0.207], [0.133, 12.031, -0.014], [0.207, -0.014, 12.008]], "sites_fractional": [["O", 0.0393, 0.6405, 0.091], ["O", 0.8998, 0.7869, 0.2029], ["O", 0.0058, 0.3793, 0.1635], ["O", 0.6096, 0.4122, 0.8989], ["Si", 0.8192, 0.8283, 0.0911], ["O", 0.4994, 0.2651, 0.5084], ["Si", 0.5237, 0.3534, 0.4075], ["O", 0.8066, 0.2102, 0.4087], ["Al", 0.7324, 0.4281, 0.9737], ["N", 0.6026, 0.0657, 0.6002], ["O", 0.943, 0.5686, 0.2782], ["O", 0.4368, 0.2236, 0.1571], ["Si", 0.4039, 0.7081, 0.9713], ["N", 0.7452, 0.9606, 0.8119], ["Si", 0.6595, 0.6786, 0.0082], ["O", 0.5229, 0.0428, 0.8007], ["Si", 0.3858, 0.5678, 0.7756], ["Si", 0.8051, 0.6172, 0.6534], ["Si", 0.4023, 0.9354, 0.0682], ["Si", 0.9837, 0.0272, 0.3138], ["Si", 0.576, 0.0042, 0.4703], ["O", 0.801, 0.4114, 0.2565], ["Si", 0.935, 0.2445, 0.4347], ["Si", 0.1274, 0.3332, 0.1003], ["O", 0.7974, 0.9523, 0.045], ["Si", 0.3218, 0.9648, 0.5103], ["Si", 0.1604, 0.148, 0.9509], ["O", 0.0694, 0.008, 0.2062], ["Al", 0.2955, 0.4938, 0.0056], ["O", 0.1525, 0.172, 0.6062], ["O", 0.6491, 0.0989, 0.9659], ["Si", 0.5222, 0.1072, 0.9174], ["O", 0.6311, 0.3137, 0.3316], ["N", 0.1881, 0.1392, 0.819], ["O", 0.2092, 0.313, 0.2069], ["O", 0.3735, 0.1786, 0.6692], ["Si", 0.7148, 0.8199, 0.7904], ["Si", 0.1166, 0.6187, 0.7913], ["N", 0.4339, 0.0505, 0.4811], ["O", 0.4386, 0.6702, 0.8426], ["O", 0.5263, 0.9045, 0.1176], ["O", 0.0863, 0.7865, 0.5196], ["Si", 0.0444, 0.7468, 0.0013], ["Si", 0.7702, 0.0334, 0.9362], ["N", 0.6993, 0.7558, 0.1247], ["O", 0.4588, 0.5468, 0.662], ["O", 0.051, 0.2382, 0.0131], ["N", 0.9785, 0.3788, 0.3947], ["O", 0.2575, 0.2291, 0.4031], ["O", 0.6673, 0.7629, 0.9031], ["O", 0.5936, 0.872, 0.4477], ["Si", 0.2735, 0.3344, 0.324], ["Si", 0.4821, 0.379, 0.9345], ["O", 0.0147, 0.3217, 0.7528], ["O", 0.8505, 0.0312, 0.2833], ["O", 0.7856, 0.3266, 0.0681], ["O", 0.7353, 0.1888, 0.2032], ["O", 0.9073, 0.7768, 0.9911], ["N", 0.2987, 0.9226, 0.1765], ["O", 0.1661, 0.433, 0.0215], ["Si", 0.5524, 0.7774, 0.1571], ["Si", 0.3256, 0.8377, 0.2963], ["O", 0.2492, 0.5872, 0.7602], ["N", 0.4155, 0.374, 0.31], ["Si", 0.4938, 0.7838, 0.419], ["O", 0.8661, 0.3826, 0.894], ["Al", 0.1603, 0.1323, 0.4467], ["O", 0.0434, 0.5153, 0.839], ["O", 0.2056, 0.4429, 0.3762], ["N", 0.4658, 0.7676, 0.2775], ["O", 0.9458, 0.2449, 0.5696], ["O", 0.1902, 0.7977, 0.3183], ["O", 0.1042, 0.7163, 0.8841], ["N", 0.5181, 0.6821, 0.0542], ["O", 0.6799, 0.5823, 0.6136], ["O", 0.7993, 0.723, 0.7376], ["Si", 0.5543, 0.5668, 0.5613], ["Si", 0.0245, 0.674, 0.5547], ["Si", 0.0919, 0.4455, 0.455], ["Si", 0.1612, 0.9488, 0.1224], ["N", 0.4651, 0.2399, 0.9262], ["O", 0.2473, 0.2255, 0.0263], ["Si", 0.6257, 0.9915, 0.7203], ["Si", 0.9598, 0.6677, 0.1967], ["O", 0.7385, 0.5693, 0.9957], ["Si", 0.4667, 0.3564, 0.1743], ["O", 0.5527, 0.4657, 0.4755], ["Si", 0.2523, 0.1134, 0.6994], ["O", 0.2825, 0.9896, 0.6437], ["N", 0.4143, 0.0592, 0.0063], ["O", 0.6436, 0.0651, 0.3698], ["Si", 0.1202, 0.8701, 0.4197], ["Si", 0.946, 0.4354, 0.7938], ["O", 0.0739, 0.5761, 0.4754], ["Si", 0.9339, 0.4288, 0.2704], ["O", 0.1638, 0.0312, 0.0164], ["N", 0.4134, 0.417, 0.0594], ["O", 0.3855, 0.458, 0.8607], ["O", 0.1166, 0.3847, 0.5724], ["O", 0.0563, 0.6599, 0.6823], ["O", 0.8857, 0.6617, 0.5501], ["O", 0.3735, 0.8405, 0.9756], ["Si", 0.0595, 0.2782, 0.6326], ["O", 0.9952, 0.9114, 0.3818], ["O", 0.2943, 0.6361, 0.0092], ["O", 0.8659, 0.1284, 0.9306], ["Si", 0.3833, 0.1938, 0.0394], ["N", 0.3622, 0.8448, 0.4412], ["Si", 0.7541, 0.1251, 0.3185], ["Al", 0.8948, 0.2576, 0.9843], ["O", 0.8651, 0.5058, 0.71], ["O", 0.617, 0.8558, 0.6996], ["O", 0.6015, 0.3837, 0.1454], ["Si", 0.7097, 0.3233, 0.2071], ["O", 0.5198, 0.6758, 0.4916], ["N", 0.1955, 0.986, 0.4464], ["N", 0.0231, 0.1438, 0.3806], ["O", 0.1111, 0.8366, 0.0699], ["Si", 0.473, 0.1515, 0.5744]]}, "run_times": ["r²SCAN and HSE06 on the channel's crystal in our DFT code (8 atoms): 8 s on 16 vCPUs (Intel Xeon).", "melt, quench and vibrations of the glass with PET-MAD, 6 runs (119 atoms): 1,418 to 2,712 s each on 4 vCPUs (AMD EPYC, Intel Xeon).", "r²SCAN relaxation of the glass in our DFT code, 6 runs (119 atoms): 96 to 355 s each on 16 vCPUs (AMD EPYC, Intel Xeon).", "levels of the glass in our DFT code, once with HSE06 and twice with dielectric-dependent PBE0, 6 runs (119 atoms): 161 to 348 s each on 16 vCPUs (AMD EPYC, Intel Xeon).", "melt and quench of the insulator on the channel with PET-MAD, 10 runs (290 atoms): 1,422 to 2,674 s each on 16 vCPUs (AMD EPYC).", "r²SCAN relaxation of the stack in our DFT code, 10 runs (386 atoms): 155 to 430 s each on 16 vCPUs (Intel Xeon)."]}